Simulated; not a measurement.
{"formula": "Y4CrGa12", "space_group": "Im-3m", "property": "altermagnetism and spin splitting", "method": {"name": "r²SCAN", "program": "dft", "known_error": "Its classing of a given order agreed with a second analysis for all 137 antiferromagnets in our tests, so it is as sure as the calculated order and structure."}, "notes": ["In the calculated order, spins are opposed in all of the Cr–Cr pairs at 7.46 Å and in none at 8.61 Å. The real crystal's pattern can be another.", "The remaining notes are on the crystal's structure and ground state.", "r²SCAN puts the magnetic metals Cr, Fe and Co too low in energy beside many of their compounds, so one that has been made can seem unstable, most of all where that element is among its competing phases.", "r²SCAN can give a metal moments that are too large, or that the real one lacks, and can choose the wrong order."], "values": {"is_altermagnet": false, "largest_spin_moment_within_a_sphere_μB": 3.19}, "structure": {"cell": {"a": 8.611}, "sites": [["Y", "8c", 0.25, 0.25, 0.25], ["Cr", "2a", 0, 0, 0], ["Ga", "12d", 0.25, 0, 0.5], ["Ga", "12e", 0.3003, 0, 0]], "relaxed_in": "r²SCAN", "starting_structure": "a calculated one from the Alexandria database"}, "ground_state": {"method": "r²SCAN", "program": "dft", "energy_above_hull_meV_per_atom": 34, "magnetic_order": "antiferromagnetic"}, "notes_on_the_results": {"notes": ["It isn't an altermagnet, since a translation takes one spin's atoms to the other's, which makes the two spins' bands the same at every k-point. None of the orders that were searched is one."]}}